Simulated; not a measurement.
{"series": "Permittivity and gap: rutile TiO₂, as a (100) film strained towards the lattice of RuO₂", "what_changes": "the share of the misfit", "about": "These values are gathered from the members' own records, and the series may have further members that aren't given here. A pair of members is compared in the methods that have both. The methods disagree on it if two put it in opposite orders, each by more than any stated margin, and it's otherwise too close to tell if one is within that margin. Signs are counted likewise. A percentage is null where the mean size is within the margin. Agreement between methods doesn't show that they're right.", "quantities": [{"quantity": "1000 over the static permittivity normal to the film", "methods_and_checks": ["DFT in VASP at 0 K, in small ordered cells, from structures that the learned potential PET-MAD proposed. Each functional has its own relaxations. A ferroelectric cell's permittivity is that of one frozen domain. So a dopant or strain that makes it more polar can lower it here, and yet raise it at room temperature, by bringing the Curie point nearer. No such permittivity has a check against measurements. Of the checks against measurements that bear on such cells, r²SCAN+rVV10 passed 1 and missed 3, as the members' records say. Undoped rutile TiO₂ is much too soft here. Its permittivity in r²SCAN+rVV10 is about 270 along a and 440 along c, against a measured 90 and 167 at room temperature, and 115 and 251 at 4 K (Samara and Peercy). So it probably turns polar too readily with strain or dopants. In PBEsol even the stress-free crystal distorts, by its vibration at (½, ½, ¼), which the real one doesn't."], "members": [{"member": "0%", "note": "Its own record lists a doubt.", "r²SCAN+rVV10": 3.7, "PBEsol": 3.4, "LDA": 5.1}, {"member": "25%", "note": "By formal charges, its ions' shifts give a polarisation in µC/cm² of 0 in r²SCAN+rVV10, 13.8 in PBEsol and 0 in the LDA. Its own record lists a doubt.", "r²SCAN+rVV10": 2.5, "PBEsol": 3.2, "LDA": 3.9}, {"member": "50%", "note": "By formal charges, its ions' shifts give a polarisation in µC/cm² of 14.7 in r²SCAN+rVV10, 23.3 in PBEsol and 9 in the LDA. Its own record lists a doubt.", "r²SCAN+rVV10": 3.5, "PBEsol": 5.5, "LDA": 3.4}, {"member": "100%", "note": "By formal charges, its ions' shifts give a polarisation in µC/cm² of 32.4 in r²SCAN+rVV10, 37 in PBEsol and 31.2 in the LDA. Its own record lists a doubt.", "r²SCAN+rVV10": 8.0, "PBEsol": 9.7, "LDA": 8.4}], "agreement": {"margin": 0.3, "all methods": {"on_each_member's_sign": {"agree": 4, "disagree": 0}, "on_each_pair's_order": {"agree": 3, "disagree": 2, "too_close_to_tell": 1}}, "PBEsol against r²SCAN+rVV10": {"on_each_member's_sign": {"agree": 4, "disagree": 0}, "on_each_pair's_order": {"agree": 4, "disagree": 0, "too_close_to_tell": 2}, "mean_difference": 1.02, "mean_absolute_difference_as_percent_of_the_mean_size": 26.6, "mean_absolute_difference_in_changes_between_members_as_percent_of_their_mean_size": 47.3}, "LDA against r²SCAN+rVV10": {"on_each_member's_sign": {"agree": 4, "disagree": 0}, "on_each_pair's_order": {"agree": 4, "disagree": 1, "too_close_to_tell": 1}, "mean_difference": 0.775, "mean_absolute_difference_as_percent_of_the_mean_size": 18.6, "mean_absolute_difference_in_changes_between_members_as_percent_of_their_mean_size": 32.9}}}, {"quantity": "1000 over the mean static permittivity", "methods_and_checks": ["DFT in VASP at 0 K, in small ordered cells, from structures that the learned potential PET-MAD proposed. Each functional has its own relaxations. A ferroelectric cell's permittivity is that of one frozen domain. So a dopant or strain that makes it more polar can lower it here, and yet raise it at room temperature, by bringing the Curie point nearer. No such permittivity has a check against measurements. Of the checks against measurements that bear on such cells, r²SCAN+rVV10 passed 1 and missed 3, as the members' records say. Undoped rutile TiO₂ is much too soft here. Its permittivity in r²SCAN+rVV10 is about 270 along a and 440 along c, against a measured 90 and 167 at room temperature, and 115 and 251 at 4 K (Samara and Peercy). So it probably turns polar too readily with strain or dopants. In PBEsol even the stress-free crystal distorts, by its vibration at (½, ½, ¼), which the real one doesn't."], "members": [{"member": "0%", "note": "Its own record lists a doubt.", "r²SCAN+rVV10": 3.1, "PBEsol": 2.0, "LDA": 4.1}, {"member": "25%", "note": "By formal charges, its ions' shifts give a polarisation in µC/cm² of 0 in r²SCAN+rVV10, 13.8 in PBEsol and 0 in the LDA. Its own record lists a doubt.", "r²SCAN+rVV10": 1.4, "PBEsol": 2.8, "LDA": 2.5}, {"member": "50%", "note": "By formal charges, its ions' shifts give a polarisation in µC/cm² of 14.7 in r²SCAN+rVV10, 23.3 in PBEsol and 9 in the LDA. Its own record lists a doubt.", "r²SCAN+rVV10": 3.2, "PBEsol": 6.0, "LDA": 1.8}, {"member": "100%", "note": "By formal charges, its ions' shifts give a polarisation in µC/cm² of 32.4 in r²SCAN+rVV10, 37 in PBEsol and 31.2 in the LDA. Its own record lists a doubt.", "r²SCAN+rVV10": 9.6, "PBEsol": 11.8, "LDA": 9.7}], "agreement": {"margin": 0.3, "all methods": {"on_each_member's_sign": {"agree": 4, "disagree": 0}, "on_each_pair's_order": {"agree": 3, "disagree": 3}}, "PBEsol against r²SCAN+rVV10": {"on_each_member's_sign": {"agree": 4, "disagree": 0}, "on_each_pair's_order": {"agree": 4, "disagree": 1, "too_close_to_tell": 1}, "mean_difference": 1.33, "mean_absolute_difference_as_percent_of_the_mean_size": 43.4, "mean_absolute_difference_in_changes_between_members_as_percent_of_their_mean_size": 50.6}, "LDA against r²SCAN+rVV10": {"on_each_member's_sign": {"agree": 4, "disagree": 0}, "on_each_pair's_order": {"agree": 4, "disagree": 1, "too_close_to_tell": 1}, "mean_difference": 0.2, "mean_absolute_difference_as_percent_of_the_mean_size": 20.8, "mean_absolute_difference_in_changes_between_members_as_percent_of_their_mean_size": 34.0}}}, {"quantity": "the permittivity between fields of ±1 MV/cm normal to the film", "methods_and_checks": ["DFT in VASP at 0 K, in small ordered cells, from structures that the learned potential PET-MAD proposed. Each functional has its own relaxations. Of the checks against measurements that bear on such cells, r²SCAN+rVV10 passed none and missed 1, as the members' records say."], "members": [{"member": "0%", "note": "Its own record lists a doubt.", "r²SCAN+rVV10": 211.0, "PBEsol": 264.0, "LDA": 176.0}, {"member": "25%", "note": "Its own record lists a doubt.", "r²SCAN+rVV10": 258.0, "PBEsol": 314.0, "LDA": 208.0}, {"member": "50%", "note": "Its own record lists a doubt.", "r²SCAN+rVV10": 305.0, "PBEsol": 373.0, "LDA": 258.0}, {"member": "100%", "note": "Its own record lists a doubt.", "r²SCAN+rVV10": 128.0, "PBEsol": 105.0, "LDA": 121.0}], "agreement": {"margin": 7.7, "all methods": {"on_each_member's_sign": {"agree": 4, "disagree": 0}, "on_each_pair's_order": {"agree": 6, "disagree": 0}}, "PBEsol against r²SCAN+rVV10": {"on_each_member's_sign": {"agree": 4, "disagree": 0}, "on_each_pair's_order": {"agree": 6, "disagree": 0}, "mean_difference": 38.5, "mean_absolute_difference_as_percent_of_the_mean_size": 22.2, "mean_absolute_difference_in_changes_between_members_as_percent_of_their_mean_size": 47.8}, "LDA against r²SCAN+rVV10": {"on_each_member's_sign": {"agree": 4, "disagree": 0}, "on_each_pair's_order": {"agree": 6, "disagree": 0}, "mean_difference": -34.8, "mean_absolute_difference_as_percent_of_the_mean_size": 15.4, "mean_absolute_difference_in_changes_between_members_as_percent_of_their_mean_size": 24.4}}}, {"quantity": "the gap, in eV", "methods_and_checks": ["DFT in VASP at 0 K, in small ordered cells, from structures that the learned potential PET-MAD proposed. Each functional has its own relaxations, but for the hybrids and any G₀W₀, which are on the r²SCAN+rVV10 structures. Of the checks against measurements that bear on such cells, HSE06 passed 1 and missed none, as the members' records say."], "members": [{"member": "0%", "note": "Its own record lists a doubt.", "r²SCAN+rVV10": 2.21, "PBEsol": 1.87, "LDA": 1.84, "HSE06": 3.4, "dielectric-dependent hybrid": 3.0}, {"member": "25%", "note": "Its own record lists a doubt.", "r²SCAN+rVV10": 2.18, "PBEsol": 1.9, "LDA": 1.81, "HSE06": 3.38, "dielectric-dependent hybrid": 2.96}, {"member": "50%", "note": "Its own record lists a doubt.", "r²SCAN+rVV10": 2.25, "PBEsol": 1.96, "LDA": 1.83, "HSE06": 3.44, "dielectric-dependent hybrid": 3.02}, {"member": "100%", "note": "Its own record lists a doubt.", "r²SCAN+rVV10": 2.42, "PBEsol": 2.08, "LDA": 2.02, "HSE06": 3.59, "dielectric-dependent hybrid": 3.24}], "agreement": {"margin": 0.02, "all methods": {"on_each_member's_sign": {"agree": 4, "disagree": 0}, "on_each_pair's_order": {"agree": 3, "disagree": 1, "too_close_to_tell": 2}}, "PBEsol against r²SCAN+rVV10": {"on_each_member's_sign": {"agree": 4, "disagree": 0}, "on_each_pair's_order": {"agree": 5, "disagree": 1}, "mean_difference": -0.312, "mean_absolute_difference_as_percent_of_the_mean_size": 13.8, "mean_absolute_difference_in_changes_between_members_as_percent_of_their_mean_size": 30.3}, "LDA against r²SCAN+rVV10": {"on_each_member's_sign": {"agree": 4, "disagree": 0}, "on_each_pair's_order": {"agree": 4, "disagree": 0, "too_close_to_tell": 2}, "mean_difference": -0.39, "mean_absolute_difference_as_percent_of_the_mean_size": 17.2, "mean_absolute_difference_in_changes_between_members_as_percent_of_their_mean_size": 23.7}, "HSE06 against r²SCAN+rVV10": {"on_each_member's_sign": {"agree": 4, "disagree": 0}, "on_each_pair's_order": {"agree": 5, "disagree": 0, "too_close_to_tell": 1}, "mean_difference": 1.19, "mean_absolute_difference_as_percent_of_the_mean_size": 52.4, "mean_absolute_difference_in_changes_between_members_as_percent_of_their_mean_size": 11.8}, "dielectric-dependent hybrid against r²SCAN+rVV10": {"on_each_member's_sign": {"agree": 4, "disagree": 0}, "on_each_pair's_order": {"agree": 5, "disagree": 0, "too_close_to_tell": 1}, "mean_difference": 0.79, "mean_absolute_difference_as_percent_of_the_mean_size": 34.9, "mean_absolute_difference_in_changes_between_members_as_percent_of_their_mean_size": 21.1}}}]}